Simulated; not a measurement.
{"formula": "Ca2MgBiN", "space_group": "P4/mmm", "property": "Seebeck coefficient against doping and temperature", "of": {"carriers": "electrons"}, "method": {"name": "Boltzmann equation at a constant relaxation time, on r²SCAN's bands with spin–orbit coupling", "program": "The DFT code and BoltzTraP2 26.3.1", "known_error": "In our tests on six undoped semimetals at 300 K, it had the wrong sign in four, and missed the measured coefficients by 9 to 177 μV/K. In later tests with the DFT code on ScAs and WSi₂, whose bands overlap by over 1 eV, it had the right signs, and missed their small coefficients by up to 7 μV/K. Our only test on a doped crystal whose bands overlap by over 0.1 eV in r²SCAN was Cu₃SbSe₄, which is really a semiconductor, and there it missed measured coefficients by up to 340 μV/K."}, "notes": ["BoltzTraP2 interpolated the bands from 431 k-points that symmetry leaves distinct, and misses further points near the edges by about 1 meV.", "Each mass is that of one parabolic band with as many electrons and the same conductivity or Seebeck coefficient. Those are of the electrons alone, and count the undoped crystal's own among them.", "The values without an axis are for grains of all orientations side by side.", "While one sign of carrier conducts, the coefficient depends on how the relaxation time changes with energy, and not on its length. The second set of values has scattering in proportion to the density of states, which in doped crystals missed measurements by more, nearly always falling short, and sometimes had the wrong sign. Among undoped semimetals it had the measured sign in CoSi, NbP, NbAs, TaAs and ScAs, but on r²SCAN's bands not in Fe₂VAl.", "Doping only moves the Fermi level in the static crystal's bands, which is crude at 10²¹ per cm³. Phonon drag and polarons are left out, and whether the crystal can be so doped or so heated isn't calculated."], "caution": "Some of these results are doubtful; see the notes after them.", "values": {"net_doping_per_cm3": [1e+18, 1e+19, 1e+20, 1e+21], "seebeck_coefficient_microvolt_per_K": {"300 K": [20, 5, -34, null], "600 K": [9, -3, -64, null], "900 K": [0, -8, -72, null]}, "seebeck_coefficient_with_scattering_by_density_of_states_microvolt_per_K": {"300 K": [-70, -60, 34, null], "600 K": [-41, -36, 24, null], "900 K": [-23, -21, 7, null]}, "seebeck_coefficient_by_axis_microvolt_per_K": {"a": {"300 K": [-8, -17, -38, null], "600 K": [-34, -41, -73, null], "900 K": [-56, -62, -95, null]}, "c": {"300 K": [58, 39, -28, null], "600 K": [63, 50, -47, null], "900 K": [67, 59, -29, null]}}, "conductivity_over_relaxation_time_1e18_per_ohm_m_s": {"300 K": [6.1, 6.0, 12, null], "600 K": [7.9, 7.9, 12, null], "900 K": [10, 10, 13, null]}, "conductivity_over_relaxation_time_by_axis_1e18_per_ohm_m_s": {"a": {"300 K": [5.3, 5.5, 12, null], "600 K": [6.6, 6.8, 12, null], "900 K": [8.3, 8.5, 12, null]}, "c": {"300 K": [7.7, 7.1, 13, null], "600 K": [10, 10, 12, null], "900 K": [14, 14, 13, null]}}, "undoped_seebeck_coefficient_microvolt_per_K": {"300 K": 21, "600 K": 10, "900 K": 1}, "undoped_seebeck_coefficient_with_scattering_by_density_of_states_microvolt_per_K": {"300 K": -70, "600 K": -42, "900 K": -23}, "undoped_seebeck_coefficient_by_axis_microvolt_per_K": {"a": {"300 K": -7, "600 K": -33, "900 K": -56}, "c": {"300 K": 60, "600 K": 65, "900 K": 68}}, "undoped_conductivity_over_relaxation_time_1e18_per_ohm_m_s": {"300 K": 6.1, "600 K": 7.9, "900 K": 10}, "undoped_conductivity_over_relaxation_time_by_axis_1e18_per_ohm_m_s": {"a": {"300 K": 5.3, "600 K": 6.6, "900 K": 8.3}, "c": {"300 K": 7.8, "600 K": 11, "900 K": 14}}, "undoped_carriers_of_each_sign_per_cm3": {"300 K": 1.8e+19, "600 K": 2.9e+19, "900 K": 4.7e+19}, "fermi_level_above_the_conduction_band_bottom_eV": {"300 K": [0.23, 0.25, 0.43, null], "600 K": [0.25, 0.27, 0.4, null], "900 K": [0.26, 0.27, 0.37, null]}, "conductivity_mass_in_electron_masses": {"300 K": [0.12, 0.12, 0.23, null], "600 K": [0.15, 0.16, 0.25, null], "900 K": [0.2, 0.21, 0.28, null]}, "seebeck_mass_in_electron_masses": {"300 K": [0.12, 0.12, 0.25, null], "600 K": [0.15, 0.16, 0.27, null], "900 K": [0.22, 0.22, 0.31, null]}, "highest_power_factor_over_relaxation_time_1e10_W_per_m_K2_s": {"300 K": 2.7, "600 K": 10, "900 K": 21}, "doping_at_that_power_factor_per_cm3": {"300 K": 6e+20, "600 K": 6e+20, "900 K": 8e+20}, "seebeck_coefficient_at_that_power_factor_microvolt_per_K": {"300 K": -28, "600 K": -52, "900 K": -68}, "overlap_of_these_bands_eV": 0.25}, "structure": {"cell": {"a": 4.936, "c": 4.358}, "sites": [["Ca", "2e", 0, 0.5, 0.5], ["Mg", "1a", 0, 0, 0], ["Bi", "1c", 0.5, 0.5, 0], ["N", "1b", 0, 0, 0.5]], "relaxed_in": "r²SCAN", "starting_structure": "a calculated one from the Alexandria database"}, "ground_state": {"method": "r²SCAN", "program": "dft", "energy_above_hull_meV_per_atom": 43, "magnetic_order": "none"}, "notes_on_the_results": {"notes": ["The undoped crystal's own electrons and holes change the coefficient by 10 μV/K or more up to 10¹⁹ per cm³ at 300 K, up to 10¹⁹ at 600 K and up to 10²⁰ at 900 K, and the second set's often at heavier doping and lower temperature too. Those values, of which some even have their sign reversed, hang on the overlap, and on giving electrons and holes the same relaxation time. r²SCAN can close a real gap. HSE06 gives these bands no gap.", "The bands have an overlap of 0.25 eV, against an overlap of 0.32 eV without spin–orbit coupling. A narrow gap or an overlap can change much with the method, and these results with it.", "Within 0.3 eV of their bottom, the conduction bands have minima at a point near k = (0, 0, 0.11) (2 valleys). Here k is in the reciprocal axes of the conventional cell. Valleys with a barrier of under 15 meV between them count as one.", "If the real crystal has a gap, even HSE06 may leave it too narrow or closed, since the structure was relaxed without one, which can move the bonds that set it.", "The undoped values hang on the overlap, and the coefficient above all on the assumption that electrons and holes have the same relaxation time. At 300, 600 and 900 K the two sets disagree even in its sign, so the bands alone don't settle it.", "A null Seebeck coefficient at one doping is where the Fermi level would lie over 0.5 eV beyond the overlap, which wasn't calculated.", "The highest power factor is sought among the dopings of 10¹⁷ to 10²¹ per cm³ that give the coefficient the carriers' own sign, and leave the Fermi level within 0.5 eV of the overlap. At 300, 600 and 900 K its coefficient is under 100 μV/K in size, so the carriers' own conduction of heat would leave a poor thermoelectric.", "The remaining notes are on the crystal's structure and ground state.", "The ground state's bands, in r²SCAN, touch or overlap only slightly, and that functional can close a real gap."]}, "run_times": {"this_property": ["r²SCAN+SOC single point with band energies (5 atoms, 180 k-points, bands at 48 k-points): 13 s on 4 vCPUs (Intel Xeon).", "r²SCAN+SOC single point with band energies, 3 runs (5 atoms, 180 k-points): from 6 s (bands at 244 k-points) to 11 s (bands at 90 k-points) on 16 vCPUs, summing to 24 s.", "BoltzTraP2, band interpolation and Boltzmann transport (5 atoms, 5 bands, 431 irreducible k-points): 13 s on 4 vCPUs (AMD EPYC).", "BoltzTraP2, band interpolation and search for valleys (5 atoms, 5 bands, 431 irreducible k-points): 10 s on 4 vCPUs (AMD EPYC).", "Together these used 8.8 vCPU-minutes."]}}